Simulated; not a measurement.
{"formula": "NaInUCl6", "space_group": "P-31c", "property": "magnetic ground state among collinear orders", "method": {"name": "r²SCAN+U (U = 1 eV on uranium)", "program": "dft", "known_error": "On oxides and halides of Ce and uranium we have tested it on only two measured magnets, which are too few to give its error."}, "notes": ["The moments are spins alone, and a site's is that within a sphere whose radius is about 0.4 of its atom's shortest bond.", "The values with spin–orbit coupling rest on a further run, with no atom moved and the spins started along c. All the others leave it out. A small change in an actinide's spin doesn't show that the coupling matters little.", "The moments on uranium are the spins alone, without the orbital moment, which opposes the spin and is usually as large or larger. The real moments on uranium, and their order, may be quite different, or they may vanish.", "In our tests on UO₂, CeO₂ and CeF₃, the gap in r²SCAN+U was about 1 to 3 eV too narrow (against the measured gaps in Chen and Kaltsoyannis, J. Phys. Chem. C 126, 11426, 2022; Lukens et al., Chemical Science, 2023; and Itoh et al., Journal of Luminescence, 2009).", "With spin–orbit coupling a gap in r²SCAN+U is usually too narrow, so it needn't be nearer the real one than the gap without."], "caution": "Some of these results are doubtful; see the notes after them.", "values": {"magnetic_order": "ferromagnetic", "kind_of_order_is_decided_in_this_method": false, "net_moment_μB_per_formula_unit": 2.0, "magnetisation_T": 0.08, "site_moments_μB": {"U": 1.89}, "with_spin_orbit": {"sizes_of_spin_moments_μB": {"U": 1.78}, "net_spin_moment_μB_per_formula_unit": 1.9}, "without_it_on_the_same_k_points": {"sizes_of_spin_moments_μB": {"U": 1.89}, "net_spin_moment_μB_per_formula_unit": 2.0}, "list_of_orders": [{"order": "parallel spins", "energy_meV_per_magnetic_atom": 0}, {"order": "spins opposed in none of the U–U pairs at 7.09 Å and half at 7.86 Å", "energy_meV_per_magnetic_atom": 0.0}, {"order": "spins opposed in none of the U–U pairs at 7.09 Å and all at 7.86 Å", "energy_meV_per_magnetic_atom": 0.0}, {"order": "spins opposed in 2/3 of the U–U pairs at 7.09 Å and 2/3 at 7.86 Å", "energy_meV_per_magnetic_atom": 0.1}]}, "structure": {"cell": {"a": 7.091, "c": 13.426}, "sites": [["Na", "2c", "1/3", "2/3", 0.25], ["In", "2b", 0, 0, 0], ["U", "2d", "2/3", "1/3", 0.25], ["Cl", "12i", 0.0178, 0.3756, 0.6362]], "relaxed_in": "r²SCAN+U (U = 1 eV on uranium)", "starting_structure": "a calculated one from the Alexandria database"}, "ground_state": {"method": "r²SCAN+U", "program": "dft", "energy_above_hull_meV_per_atom": 58}, "notes_on_the_results": {"notes": ["By their coarse meshes of k-points, the list's energies can be several meV off.", "The magnetic order is undecided, since the lowest states are too close to rank with confidence. One of them has opposed spins and no net moment, and the values are for another. The spins lie 7.1 Å or more apart and hardly couple, so they would be paramagnetic at all but the lowest temperatures.", "This is the lowest state found from seven collinear starts. The list's distances and energies, per U, are from rougher runs with fewer k-points, on the structure relaxed from parallel spins. The gap depends on the order: in r²SCAN+U and on the same k-points, another state, with opposed spins and no net moment, has a gap that is 0.11 eV wider. The list leaves out further states, from +0.2 up.", "The electrons with a U may settle in several states, and this is the lowest that a search found in this cell."]}}